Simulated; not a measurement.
{"material": "amorphous Ta₀.₆Al₀.₄O₂.₁ on 4H-SiC", "family": "amorphous insulators on GaN and silicon carbide", "design": {"channel": "4H-SiC", "host": "Ta", "guest": "Al", "share": 0.4, "nitrogen": 0}, "what": "one periodic stack of amorphous Ta₀.₆Al₀.₄O₂.₁ and 4H-SiC(0001), with two interfaces", "formula": "Al12Ta18C120H24O75Si120", "method": "Quenched from the melt with the learned potential PET-MAD, and partly relaxed in r²SCAN with the channel's inner planes held. The barriers use this stack's line-up, HSE06 edges for the channel, and dielectric-dependent PBE0 edges for the vibrating glass. The channel is two mirrored halves, whose backs are capped with hydrogen and face each other across a gap.", "check_against_measurements": {"summary": "Barriers for holes were compared with 18 photoemission values from three groups, mostly of simple oxides on GaN. A change of insulator within one group's values was 0.63 eV off, against 1.03 eV for predicting no change, but among the metal oxides alone it was hardly better than predicting no change. Barriers for electrons failed the same check (1.6 eV off, no better than no change), and oxynitrides, the interface's own dipole and the other properties are unchecked.", "properties": {"barrier for holes": {"bar": "missed, with an error in a change of 0.63 eV, where 0.5 was allowed and predicting no change gives 1.03", "least_change_taken_as_resolved": "0.65 eV"}}, "failed": {"barrier for electrons": "an error in a change of 1.63 eV, against a bar of 0.50 and 1.60 for predicting no change"}}, "caveats": ["The hybrid's gaps of these glasses can miss those of real films by about 2 eV either way. Silica's is 9.9 eV against a measured 8.9 (Afanas'ev and Stesmans, 2000), and MgO's barriers on GaN are 2.3 eV for holes and 0.1 for electrons, against a measured 1.2 and 2.8 (Supardan and colleagues, 2019)."], "caution": "Some of these results are doubtful; see the notes after them.", "quench_ps": 13.8, "barriers_ev": {"electrons": 1.192, "holes": 2.04}, "r2scan_gap_at_one_k_point_ev": 2.847, "largest_force_left_ev_angstrom": 0.071, "structure_from_learned_potential": {"lattice_angstrom": [[9.228, 5.328, 0.0], [-9.228, 5.328, 0.0], [0.0, 0.0, 45.213]], "sites_fractional": [["Si", 0.0018, 0.5006, 0.6047], ["Si", 0.1683, 0.8374, 0.606], ["Si", 0.0028, 0.0026, 0.6062], ["Si", 0.164, 0.3354, 0.6056], ["Si", 0.3326, 0.6691, 0.6054], ["Si", 0.3354, 0.17, 0.6073], ["Si", 0.5001, 0.5087, 0.6072], ["Si", 0.6666, 0.8337, 0.6063], ["Si", 0.4951, 0.9967, 0.6059], ["Si", 0.6645, 0.3415, 0.6074], ["Si", 0.8351, 0.6728, 0.6045], ["Si", 0.8264, 0.1656, 0.6074], ["C", 0.1672, 0.6703, 0.5916], ["C", 0.3336, 0.0041, 0.592], ["C", 0.1686, 0.1691, 0.5931], ["C", 0.332, 0.5023, 0.5922], ["C", 0.501, 0.8338, 0.5917], ["C", 0.4978, 0.3383, 0.5933], ["C", 0.6665, 0.6693, 0.5914], ["C", 0.8339, 0.0018, 0.5932], ["C", 0.662, 0.1697, 0.5936], ["C", 0.8336, 0.5026, 0.5927], ["C", 0.0026, 0.8374, 0.5916], ["C", 0.9949, 0.3299, 0.5918], ["Si", 0.1669, 0.6675, 0.5502], ["Si", 0.3335, 0.001, 0.5504], ["Si", 0.1672, 0.1669, 0.5508], ["Si", 0.3334, 0.5005, 0.5505], ["Si", 0.5003, 0.8331, 0.5503], ["Si", 0.4993, 0.334, 0.551], ["Si", 0.6661, 0.667, 0.5502], ["Si", 0.8335, 0.0003, 0.5509], ["Si", 0.6658, 0.1675, 0.5511], ["Si", 0.833, 0.5, 0.5506], ["Si", 0.0006, 0.8341, 0.5502], ["Si", 0.9986, 0.332, 0.5504], ["C", 0.1667, 0.5, 0.5366], ["C", 0.3333, 0.8333, 0.5366], ["C", 0.1667, 1.0, 0.5366], ["C", 0.3333, 0.3333, 0.5366], ["C", 0.5, 0.6667, 0.5366], ["C", 0.5, 0.1667, 0.5366], ["C", 0.6667, 0.5, 0.5366], ["C", 0.8333, 0.8333, 0.5366], ["C", 0.6667, 1.0, 0.5366], ["C", 0.8333, 0.3333, 0.5366], ["C", 0.0, 0.6667, 0.5366], ["C", 0.0, 0.1667, 0.5366], ["Si", 0.1667, 0.5, 0.4947], ["Si", 0.3333, 0.8333, 0.4947], ["Si", 0.1667, 1.0, 0.4947], ["Si", 0.3333, 0.3333, 0.4947], ["Si", 0.5, 0.6667, 0.4947], ["Si", 0.5, 0.1667, 0.4947], ["Si", 0.6667, 0.5, 0.4947], ["Si", 0.8333, 0.8333, 0.4947], ["Si", 0.6667, 1.0, 0.4947], ["Si", 0.8333, 0.3333, 0.4947], ["Si", 0.0, 0.6667, 0.4947], ["Si", 0.0, 0.1667, 0.4947], ["C", 0.1667, 0.6667, 0.4808], ["C", 0.3333, 0.0, 0.4808], ["C", 0.1667, 0.1667, 0.4808], ["C", 0.3333, 0.5, 0.4808], ["C", 0.5, 0.8333, 0.4808], ["C", 0.5, 0.3333, 0.4808], ["C", 0.6667, 0.6667, 0.4808], ["C", 0.8333, 0.0, 0.4808], ["C", 0.6667, 0.1667, 0.4808], ["C", 0.8333, 0.5, 0.4808], ["C", 0.0, 0.8333, 0.4808], ["C", 0.0, 0.3333, 0.4808], ["Si", 0.1667, 0.6667, 0.439], ["Si", 0.3333, 0.0, 0.439], ["Si", 0.1667, 0.1667, 0.439], ["Si", 0.3333, 0.5, 0.439], ["Si", 0.5, 0.8333, 0.439], ["Si", 0.5, 0.3333, 0.439], ["Si", 0.6667, 0.6667, 0.439], ["Si", 0.8333, 0.0, 0.439], ["Si", 0.6667, 0.1667, 0.439], ["Si", 0.8333, 0.5, 0.439], ["Si", 0.0, 0.8333, 0.439], ["Si", 0.0, 0.3333, 0.439], ["C", 1.0, 0.5, 0.4252], ["C", 0.1667, 0.8333, 0.4252], ["C", 0.0, 0.0, 0.4252], ["C", 0.1667, 0.3333, 0.4252], ["C", 0.3333, 0.6667, 0.4252], ["C", 0.3333, 0.1667, 0.4252], ["C", 0.5, 0.5, 0.4252], ["C", 0.6667, 0.8333, 0.4252], ["C", 0.5, 1.0, 0.4252], ["C", 0.6667, 0.3333, 0.4252], ["C", 0.8333, 0.6667, 0.4252], ["C", 0.8333, 0.1667, 0.4252], ["Si", 1.0, 0.5, 0.3834], ["Si", 0.1667, 0.8333, 0.3834], ["Si", 0.0, 0.0, 0.3834], ["Si", 0.1667, 0.3333, 0.3834], ["Si", 0.3333, 0.6667, 0.3834], ["Si", 0.3333, 0.1667, 0.3834], ["Si", 0.5, 0.5, 0.3834], ["Si", 0.6667, 0.8333, 0.3834], ["Si", 0.5, 1.0, 0.3834], ["Si", 0.6667, 0.3333, 0.3834], ["Si", 0.8333, 0.6667, 0.3834], ["Si", 0.8333, 0.1667, 0.3834], ["C", 0.1667, 0.6667, 0.3694], ["C", 0.3333, 0.0, 0.3694], ["C", 0.1667, 0.1667, 0.3694], ["C", 0.3333, 0.5, 0.3694], ["C", 0.5, 0.8333, 0.3694], ["C", 0.5, 0.3333, 0.3694], ["C", 0.6667, 0.6667, 0.3694], ["C", 0.8333, 0.0, 0.3694], ["C", 0.6667, 0.1667, 0.3694], ["C", 0.8333, 0.5, 0.3694], ["C", 0.0, 0.8333, 0.3694], ["C", 0.0, 0.3333, 0.3694], ["H", 0.1667, 0.6667, 0.3457], ["H", 0.3333, 0.0, 0.3457], ["H", 0.1667, 0.1667, 0.3457], ["H", 0.3333, 0.5, 0.3457], ["H", 0.5, 0.8333, 0.3457], ["H", 0.5, 0.3333, 0.3457], ["H", 0.6667, 0.6667, 0.3457], ["H", 0.8333, 0.0, 0.3457], ["H", 0.6667, 0.1667, 0.3457], ["H", 0.8333, 0.5, 0.3457], ["H", 0.0, 0.8333, 0.3457], ["H", 0.0, 0.3333, 0.3457], ["Si", 0.0015, 0.5069, 0.9994], ["Si", 0.1718, 0.8407, 0.0006], ["Si", 0.0, 0.0071, 0.9997], ["Si", 0.1747, 0.3395, 0.9981], ["Si", 0.3357, 0.6708, 0.0], ["Si", 0.3359, 0.1744, 0.0005], ["Si", 0.5004, 0.5049, 0.0009], ["Si", 0.6712, 0.8414, 0.9993], ["Si", 0.505, 0.0077, 0.0008], ["Si", 0.6681, 0.3358, 0.001], ["Si", 0.8284, 0.6628, 0.9984], ["Si", 0.8346, 0.1707, 0.0012], ["C", 0.1685, 0.6725, 0.0141], ["C", 0.3363, 0.0062, 0.0139], ["C", 0.1685, 0.1712, 0.0136], ["C", 0.3343, 0.5045, 0.0143], ["C", 0.5027, 0.8387, 0.0131], ["C", 0.5025, 0.3379, 0.0143], ["C", 0.6686, 0.6723, 0.0132], ["C", 0.8354, 0.005, 0.0148], ["C", 0.6687, 0.1708, 0.015], ["C", 0.8341, 0.5019, 0.014], ["C", 0.9996, 0.8353, 0.0113], ["C", 0.0051, 0.3392, 0.012], ["Si", 0.1668, 0.6676, 0.0557], ["Si", 0.3338, 0.0009, 0.0559], ["Si", 0.1668, 0.1678, 0.0555], ["Si", 0.333, 0.5005, 0.0557], ["Si", 0.5006, 0.8342, 0.0554], ["Si", 0.5003, 0.334, 0.0559], ["Si", 0.6672, 0.6679, 0.0553], ["Si", 0.8336, 0.0007, 0.056], ["Si", 0.6669, 0.1671, 0.0563], ["Si", 0.8335, 0.5004, 0.0557], ["Si", 0.9995, 0.8332, 0.0549], ["Si", 0.0016, 0.3346, 0.055], ["C", 0.1667, 0.5, 0.0695], ["C", 0.3333, 0.8333, 0.0695], ["C", 0.1667, 1.0, 0.0695], ["C", 0.3333, 0.3333, 0.0695], ["C", 0.5, 0.6667, 0.0695], ["C", 0.5, 0.1667, 0.0695], ["C", 0.6667, 0.5, 0.0695], ["C", 0.8333, 0.8333, 0.0695], ["C", 0.6667, 1.0, 0.0695], ["C", 0.8333, 0.3333, 0.0695], ["C", 0.0, 0.6667, 0.0695], ["C", 0.0, 0.1667, 0.0695], ["Si", 0.1667, 0.5, 0.1114], ["Si", 0.3333, 0.8333, 0.1114], ["Si", 0.1667, 1.0, 0.1114], ["Si", 0.3333, 0.3333, 0.1114], ["Si", 0.5, 0.6667, 0.1114], ["Si", 0.5, 0.1667, 0.1114], ["Si", 0.6667, 0.5, 0.1114], ["Si", 0.8333, 0.8333, 0.1114], ["Si", 0.6667, 1.0, 0.1114], ["Si", 0.8333, 0.3333, 0.1114], ["Si", 0.0, 0.6667, 0.1114], ["Si", 0.0, 0.1667, 0.1114], ["C", 0.1667, 0.6667, 0.1253], ["C", 0.3333, 0.0, 0.1253], ["C", 0.1667, 0.1667, 0.1253], ["C", 0.3333, 0.5, 0.1253], ["C", 0.5, 0.8333, 0.1253], ["C", 0.5, 0.3333, 0.1253], ["C", 0.6667, 0.6667, 0.1253], ["C", 0.8333, 0.0, 0.1253], ["C", 0.6667, 0.1667, 0.1253], ["C", 0.8333, 0.5, 0.1253], ["C", 0.0, 0.8333, 0.1253], ["C", 0.0, 0.3333, 0.1253], ["Si", 0.1667, 0.6667, 0.1671], ["Si", 0.3333, 0.0, 0.1671], ["Si", 0.1667, 0.1667, 0.1671], ["Si", 0.3333, 0.5, 0.1671], ["Si", 0.5, 0.8333, 0.1671], ["Si", 0.5, 0.3333, 0.1671], ["Si", 0.6667, 0.6667, 0.1671], ["Si", 0.8333, 0.0, 0.1671], ["Si", 0.6667, 0.1667, 0.1671], ["Si", 0.8333, 0.5, 0.1671], ["Si", 0.0, 0.8333, 0.1671], ["Si", 0.0, 0.3333, 0.1671], ["C", 1.0, 0.5, 0.1809], ["C", 0.1667, 0.8333, 0.1809], ["C", 0.0, 0.0, 0.1809], ["C", 0.1667, 0.3333, 0.1809], ["C", 0.3333, 0.6667, 0.1809], ["C", 0.3333, 0.1667, 0.1809], ["C", 0.5, 0.5, 0.1809], ["C", 0.6667, 0.8333, 0.1809], ["C", 0.5, 1.0, 0.1809], ["C", 0.6667, 0.3333, 0.1809], ["C", 0.8333, 0.6667, 0.1809], ["C", 0.8333, 0.1667, 0.1809], ["Si", 1.0, 0.5, 0.2228], ["Si", 0.1667, 0.8333, 0.2228], ["Si", 0.0, 0.0, 0.2228], ["Si", 0.1667, 0.3333, 0.2228], ["Si", 0.3333, 0.6667, 0.2228], ["Si", 0.3333, 0.1667, 0.2228], ["Si", 0.5, 0.5, 0.2228], ["Si", 0.6667, 0.8333, 0.2228], ["Si", 0.5, 1.0, 0.2228], ["Si", 0.6667, 0.3333, 0.2228], ["Si", 0.8333, 0.6667, 0.2228], ["Si", 0.8333, 0.1667, 0.2228], ["C", 0.1667, 0.6667, 0.2367], ["C", 0.3333, 0.0, 0.2367], ["C", 0.1667, 0.1667, 0.2367], ["C", 0.3333, 0.5, 0.2367], ["C", 0.5, 0.8333, 0.2367], ["C", 0.5, 0.3333, 0.2367], ["C", 0.6667, 0.6667, 0.2367], ["C", 0.8333, 0.0, 0.2367], ["C", 0.6667, 0.1667, 0.2367], ["C", 0.8333, 0.5, 0.2367], ["C", 0.0, 0.8333, 0.2367], ["C", 0.0, 0.3333, 0.2367], ["H", 0.1667, 0.6667, 0.2604], ["H", 0.3333, 0.0, 0.2604], ["H", 0.1667, 0.1667, 0.2604], ["H", 0.3333, 0.5, 0.2604], ["H", 0.5, 0.8333, 0.2604], ["H", 0.5, 0.3333, 0.2604], ["H", 0.6667, 0.6667, 0.2604], ["H", 0.8333, 0.0, 0.2604], ["H", 0.6667, 0.1667, 0.2604], ["H", 0.8333, 0.5, 0.2604], ["H", 0.0, 0.8333, 0.2604], ["H", 0.0, 0.3333, 0.2604], ["O", 0.9876, 0.0187, 0.9639], ["O", 0.9178, 0.8444, 0.8566], ["Ta", 0.3033, 0.088, 0.8808], ["O", 0.1809, 0.6617, 0.6864], ["O", 0.5419, 0.3947, 0.75], ["O", 0.7015, 0.0619, 0.9155], ["O", 0.5089, 0.0345, 0.9637], ["O", 0.875, 0.6282, 0.9036], ["Ta", 0.7501, 0.4909, 0.9303], ["O", 0.9029, 0.5582, 0.6824], ["O", 0.323, 0.5067, 0.6845], ["O", 0.2287, 0.7655, 0.8051], ["O", 0.9218, 0.6656, 0.7956], ["Ta", 0.1451, 0.4792, 0.6687], ["O", 0.3074, 0.6881, 0.8559], ["O", 0.606, 0.4295, 0.6939], ["O", 0.4779, 0.9661, 0.6413], ["O", 0.3291, 0.5079, 0.9068], ["O", 0.4885, 0.4943, 0.9655], ["O", 0.4138, 0.0731, 0.912], ["O", 0.2503, 0.1668, 0.772], ["O", 0.0955, 0.1225, 0.6976], ["O", 0.6735, 0.3254, 0.9644], ["Ta", 0.9397, 0.1558, 0.7113], ["Al", 0.9629, 0.2653, 0.7841], ["O", 0.2411, 0.9108, 0.6941], ["O", 0.6723, 0.5881, 0.8288], ["O", 0.7121, 0.2155, 0.8577], ["O", 0.841, 0.8697, 0.9121], ["O", 0.3533, 0.1845, 0.7004], ["Ta", 0.2107, 0.5621, 0.8861], ["O", 0.1681, 0.0992, 0.8388], ["O", 0.1594, 0.3439, 0.6412], ["Al", 0.9448, 0.8101, 0.8928], ["O", 0.7846, 0.1925, 0.7962], ["O", 0.2013, 0.8521, 0.9624], ["O", 0.1304, 0.9354, 0.8956], ["O", 0.7955, 0.1477, 0.6433], ["O", 0.709, 0.6857, 0.6847], ["Al", 0.3183, 0.8248, 0.6656], ["O", 0.1861, 0.8526, 0.642], ["O", 0.338, 0.1714, 0.9639], ["O", 0.9713, 0.1849, 0.751], ["O", 0.1184, 0.7068, 0.7434], ["Ta", 0.8517, 0.2177, 0.8885], ["Ta", 0.6345, 0.1435, 0.8209], ["O", 0.9925, 0.8544, 0.687], ["Ta", 0.0727, 0.6449, 0.7822], ["O", 0.8152, 0.9756, 0.6873], ["O", 0.8561, 0.9002, 0.8044], ["O", 0.5664, 0.4392, 0.9185], ["O", 0.0451, 0.2037, 0.809], ["O", 0.0103, 0.5342, 0.9634], ["Al", 0.7404, 0.5383, 0.667], ["O", 0.8332, 0.6864, 0.6402], ["O", 0.5627, 0.2691, 0.8088], ["O", 0.0194, 0.4944, 0.6399], ["O", 0.0093, 0.9936, 0.6427], ["Al", 0.3481, 0.026, 0.9475], ["O", 0.3609, 0.3862, 0.8144], ["O", 0.3399, 0.169, 0.6451], ["O", 0.3512, 0.9887, 0.8525], ["O", 0.2026, 0.3422, 0.9619], ["O", 0.8614, 0.6563, 0.7298], ["Ta", 0.9559, 0.0105, 0.8367], ["O", 0.6726, 0.8329, 0.6431], ["Al", 0.3516, 0.8448, 0.834], ["O", 0.3284, 0.6719, 0.642], ["O", 0.8634, 0.0894, 0.8595], ["Al", 0.843, 0.8494, 0.665], ["Al", 0.1739, 0.6755, 0.9498], ["O", 0.8049, 0.6288, 0.9627], ["Ta", 0.6556, 0.5818, 0.7313], ["O", 0.0348, 0.4543, 0.7835], ["Al", 0.6792, 0.1752, 0.9435], ["Ta", 0.0314, 0.7105, 0.705], ["Ta", 0.6563, 0.037, 0.6746], ["Al", 0.7834, 0.7109, 0.8003], ["O", 0.6884, 0.8645, 0.9635], ["O", 0.5295, 0.9435, 0.8204], ["O", 0.8156, 0.1623, 0.9652], ["Ta", 0.1799, 0.0329, 0.6757], ["O", 0.6806, 0.6662, 0.7682], ["O", 0.7525, 0.1355, 0.7104], ["O", 0.491, 0.8365, 0.6846], ["O", 0.0213, 0.3461, 0.6964], ["O", 0.1803, 0.6766, 0.9116], ["Al", 0.2135, 0.2148, 0.8063], ["Ta", 0.356, 0.3803, 0.9334], ["O", 0.5093, 0.534, 0.643], ["O", 0.0272, 0.407, 0.8767], ["Ta", 0.3951, 0.2024, 0.7439], ["O", 0.4583, 0.2916, 0.8644], ["O", 0.4637, 0.0918, 0.7543], ["Ta", 0.5088, 0.6618, 0.6772], ["O", 0.6552, 0.3686, 0.6433], ["O", 0.3218, 0.6706, 0.9643], ["O", 0.5684, 0.1447, 0.6808], ["Al", 0.5082, 0.2654, 0.674], ["O", 0.5218, 0.6407, 0.719], ["Ta", 0.524, 0.3973, 0.8303], ["O", 0.2737, 0.2264, 0.9079], ["O", 0.7755, 0.3257, 0.916], ["O", 0.97, 0.1805, 0.914], ["Ta", 0.8401, 0.0026, 0.9367]]}, "structure_after_r2scan": {"lattice_angstrom": [[9.228, 5.328, 0.0], [-9.228, 5.328, 0.0], [0.0, 0.0, 45.213]], "sites_fractional": [["Si", 0.0014, 0.4975, 0.6048], ["Si", 0.1678, 0.8346, 0.606], ["Si", 0.0022, 0.9989, 0.6061], ["Si", 0.1642, 0.3321, 0.6053], ["Si", 0.3318, 0.6658, 0.6052], ["Si", 0.3352, 0.1667, 0.6069], ["Si", 0.4997, 0.5052, 0.607], ["Si", 0.6663, 0.8308, 0.6061], ["Si", 0.4947, 0.9933, 0.6061], ["Si", 0.6643, 0.3379, 0.607], ["Si", 0.8345, 0.6694, 0.6042], ["Si", 0.8266, 0.1625, 0.6072], ["C", 0.1664, 0.6677, 0.5918], ["C", 0.3334, 0.001, 0.5921], ["C", 0.1682, 0.1662, 0.5931], ["C", 0.3318, 0.4996, 0.5921], ["C", 0.5005, 0.8312, 0.5918], ["C", 0.4977, 0.3356, 0.5932], ["C", 0.6662, 0.6666, 0.5914], ["C", 0.8337, 0.9993, 0.5932], ["C", 0.6619, 0.1669, 0.5938], ["C", 0.8337, 0.4999, 0.5927], ["C", 0.002, 0.8342, 0.5916], ["C", 0.995, 0.3274, 0.5918], ["Si", 0.1667, 0.6671, 0.5503], ["Si", 0.3335, 0.0004, 0.5505], ["Si", 0.1671, 0.1663, 0.5508], ["Si", 0.3334, 0.5001, 0.5505], ["Si", 0.5002, 0.8326, 0.5503], ["Si", 0.4991, 0.3335, 0.5509], ["Si", 0.666, 0.6666, 0.5502], ["Si", 0.8335, 0.9998, 0.5509], ["Si", 0.6656, 0.1669, 0.5511], ["Si", 0.8332, 0.4995, 0.5506], ["Si", 0.0006, 0.8335, 0.5502], ["Si", 0.9985, 0.3315, 0.5504], ["C", 0.1667, 0.5, 0.5366], ["C", 0.3333, 0.8333, 0.5366], ["C", 0.1667, 1.0, 0.5366], ["C", 0.3333, 0.3333, 0.5366], ["C", 0.5, 0.6667, 0.5366], ["C", 0.5, 0.1667, 0.5366], ["C", 0.6667, 0.5, 0.5366], ["C", 0.8333, 0.8333, 0.5366], ["C", 0.6667, 1.0, 0.5366], ["C", 0.8333, 0.3333, 0.5366], ["C", 0.0, 0.6667, 0.5366], ["C", 0.0, 0.1667, 0.5366], ["Si", 0.1667, 0.5, 0.4947], ["Si", 0.3333, 0.8333, 0.4947], ["Si", 0.1667, 1.0, 0.4947], ["Si", 0.3333, 0.3333, 0.4947], ["Si", 0.5, 0.6667, 0.4947], ["Si", 0.5, 0.1667, 0.4947], ["Si", 0.6667, 0.5, 0.4947], ["Si", 0.8333, 0.8333, 0.4947], ["Si", 0.6667, 1.0, 0.4947], ["Si", 0.8333, 0.3333, 0.4947], ["Si", 0.0, 0.6667, 0.4947], ["Si", 0.0, 0.1667, 0.4947], ["C", 0.1667, 0.6667, 0.4808], ["C", 0.3333, 0.0, 0.4808], ["C", 0.1667, 0.1667, 0.4808], ["C", 0.3333, 0.5, 0.4808], ["C", 0.5, 0.8333, 0.4808], ["C", 0.5, 0.3333, 0.4808], ["C", 0.6667, 0.6667, 0.4808], ["C", 0.8333, 0.0, 0.4808], ["C", 0.6667, 0.1667, 0.4808], ["C", 0.8333, 0.5, 0.4808], ["C", 0.0, 0.8333, 0.4808], ["C", 0.0, 0.3333, 0.4808], ["Si", 0.1667, 0.6667, 0.439], ["Si", 0.3333, 0.0, 0.439], ["Si", 0.1667, 0.1667, 0.439], ["Si", 0.3333, 0.5, 0.439], ["Si", 0.5, 0.8333, 0.439], ["Si", 0.5, 0.3333, 0.439], ["Si", 0.6667, 0.6667, 0.439], ["Si", 0.8333, 0.0, 0.439], ["Si", 0.6667, 0.1667, 0.439], ["Si", 0.8333, 0.5, 0.439], ["Si", 0.0, 0.8333, 0.439], ["Si", 0.0, 0.3333, 0.439], ["C", 1.0, 0.5, 0.4252], ["C", 0.1667, 0.8333, 0.4252], ["C", 0.0, 0.0, 0.4252], ["C", 0.1667, 0.3333, 0.4252], ["C", 0.3333, 0.6667, 0.4252], ["C", 0.3333, 0.1667, 0.4252], ["C", 0.5, 0.5, 0.4252], ["C", 0.6667, 0.8333, 0.4252], ["C", 0.5, 1.0, 0.4252], ["C", 0.6667, 0.3333, 0.4252], ["C", 0.8333, 0.6667, 0.4252], ["C", 0.8333, 0.1667, 0.4252], ["Si", 1.0, 0.5, 0.3834], ["Si", 0.1667, 0.8333, 0.3834], ["Si", 0.0, 0.0, 0.3834], ["Si", 0.1667, 0.3333, 0.3834], ["Si", 0.3333, 0.6667, 0.3834], ["Si", 0.3333, 0.1667, 0.3834], ["Si", 0.5, 0.5, 0.3834], ["Si", 0.6667, 0.8333, 0.3834], ["Si", 0.5, 1.0, 0.3834], ["Si", 0.6667, 0.3333, 0.3834], ["Si", 0.8333, 0.6667, 0.3834], ["Si", 0.8333, 0.1667, 0.3834], ["C", 0.1667, 0.6667, 0.3694], ["C", 0.3333, 0.0, 0.3694], ["C", 0.1667, 0.1667, 0.3694], ["C", 0.3333, 0.5, 0.3694], ["C", 0.5, 0.8333, 0.3694], ["C", 0.5, 0.3333, 0.3694], ["C", 0.6667, 0.6667, 0.3694], ["C", 0.8333, 0.0, 0.3694], ["C", 0.6667, 0.1667, 0.3694], ["C", 0.8333, 0.5, 0.3694], ["C", 0.0, 0.8333, 0.3694], ["C", 0.0, 0.3333, 0.3694], ["H", 0.1667, 0.6667, 0.3457], ["H", 0.3333, 0.0, 0.3457], ["H", 0.1667, 0.1667, 0.3457], ["H", 0.3333, 0.5, 0.3457], ["H", 0.5, 0.8333, 0.3457], ["H", 0.5, 0.3333, 0.3457], ["H", 0.6667, 0.6667, 0.3457], ["H", 0.8333, 0.0, 0.3457], ["H", 0.6667, 0.1667, 0.3457], ["H", 0.8333, 0.5, 0.3457], ["H", 0.0, 0.8333, 0.3457], ["H", 0.0, 0.3333, 0.3457], ["Si", 0.0, 0.5026, 0.9997], ["Si", 0.1699, 0.8354, 0.0006], ["Si", 0.9986, 0.002, 0.9999], ["Si", 0.1726, 0.3342, 0.9983], ["Si", 0.3339, 0.6662, 0.0], ["Si", 0.335, 0.1697, 0.0007], ["Si", 0.4984, 0.5, 0.0004], ["Si", 0.6691, 0.8363, 0.9996], ["Si", 0.504, 0.0031, 0.0011], ["Si", 0.6678, 0.331, 0.0013], ["Si", 0.8259, 0.6569, 0.9982], ["Si", 0.8336, 0.1659, 0.0012], ["C", 0.1672, 0.6685, 0.0143], ["C", 0.335, 0.0019, 0.0139], ["C", 0.1674, 0.1666, 0.0137], ["C", 0.3332, 0.5005, 0.0142], ["C", 0.5011, 0.8344, 0.0132], ["C", 0.5019, 0.334, 0.0141], ["C", 0.6667, 0.6675, 0.0131], ["C", 0.8343, 0.0008, 0.015], ["C", 0.668, 0.1665, 0.0152], ["C", 0.8331, 0.4981, 0.0143], ["C", 0.9981, 0.8306, 0.0112], ["C", 0.0035, 0.3351, 0.012], ["Si", 0.1665, 0.6668, 0.0558], ["Si", 0.3335, 0.0001, 0.0559], ["Si", 0.1667, 0.1669, 0.0555], ["Si", 0.3329, 0.4998, 0.0556], ["Si", 0.5003, 0.8333, 0.0554], ["Si", 0.5003, 0.3335, 0.0558], ["Si", 0.6667, 0.6668, 0.0552], ["Si", 0.8334, 1.0, 0.056], ["Si", 0.6668, 0.1664, 0.0563], ["Si", 0.8332, 0.4997, 0.0557], ["Si", 0.999, 0.8321, 0.0548], ["Si", 0.0012, 0.3338, 0.055], ["C", 0.1667, 0.5, 0.0695], ["C", 0.3333, 0.8333, 0.0695], ["C", 0.1667, 1.0, 0.0695], ["C", 0.3333, 0.3333, 0.0695], ["C", 0.5, 0.6667, 0.0695], ["C", 0.5, 0.1667, 0.0695], ["C", 0.6667, 0.5, 0.0695], ["C", 0.8333, 0.8333, 0.0695], ["C", 0.6667, 1.0, 0.0695], ["C", 0.8333, 0.3333, 0.0695], ["C", 0.0, 0.6667, 0.0695], ["C", 0.0, 0.1667, 0.0695], ["Si", 0.1667, 0.5, 0.1114], ["Si", 0.3333, 0.8333, 0.1114], ["Si", 0.1667, 1.0, 0.1114], ["Si", 0.3333, 0.3333, 0.1114], ["Si", 0.5, 0.6667, 0.1114], ["Si", 0.5, 0.1667, 0.1114], ["Si", 0.6667, 0.5, 0.1114], ["Si", 0.8333, 0.8333, 0.1114], ["Si", 0.6667, 1.0, 0.1114], ["Si", 0.8333, 0.3333, 0.1114], ["Si", 0.0, 0.6667, 0.1114], ["Si", 0.0, 0.1667, 0.1114], ["C", 0.1667, 0.6667, 0.1253], ["C", 0.3333, 0.0, 0.1253], ["C", 0.1667, 0.1667, 0.1253], ["C", 0.3333, 0.5, 0.1253], ["C", 0.5, 0.8333, 0.1253], ["C", 0.5, 0.3333, 0.1253], ["C", 0.6667, 0.6667, 0.1253], ["C", 0.8333, 0.0, 0.1253], ["C", 0.6667, 0.1667, 0.1253], ["C", 0.8333, 0.5, 0.1253], ["C", 0.0, 0.8333, 0.1253], ["C", 0.0, 0.3333, 0.1253], ["Si", 0.1667, 0.6667, 0.1671], ["Si", 0.3333, 0.0, 0.1671], ["Si", 0.1667, 0.1667, 0.1671], ["Si", 0.3333, 0.5, 0.1671], ["Si", 0.5, 0.8333, 0.1671], ["Si", 0.5, 0.3333, 0.1671], ["Si", 0.6667, 0.6667, 0.1671], ["Si", 0.8333, 0.0, 0.1671], ["Si", 0.6667, 0.1667, 0.1671], ["Si", 0.8333, 0.5, 0.1671], ["Si", 0.0, 0.8333, 0.1671], ["Si", 0.0, 0.3333, 0.1671], ["C", 1.0, 0.5, 0.1809], ["C", 0.1667, 0.8333, 0.1809], ["C", 0.0, 0.0, 0.1809], ["C", 0.1667, 0.3333, 0.1809], ["C", 0.3333, 0.6667, 0.1809], ["C", 0.3333, 0.1667, 0.1809], ["C", 0.5, 0.5, 0.1809], ["C", 0.6667, 0.8333, 0.1809], ["C", 0.5, 1.0, 0.1809], ["C", 0.6667, 0.3333, 0.1809], ["C", 0.8333, 0.6667, 0.1809], ["C", 0.8333, 0.1667, 0.1809], ["Si", 1.0, 0.5, 0.2228], ["Si", 0.1667, 0.8333, 0.2228], ["Si", 0.0, 0.0, 0.2228], ["Si", 0.1667, 0.3333, 0.2228], ["Si", 0.3333, 0.6667, 0.2228], ["Si", 0.3333, 0.1667, 0.2228], ["Si", 0.5, 0.5, 0.2228], ["Si", 0.6667, 0.8333, 0.2228], ["Si", 0.5, 1.0, 0.2228], ["Si", 0.6667, 0.3333, 0.2228], ["Si", 0.8333, 0.6667, 0.2228], ["Si", 0.8333, 0.1667, 0.2228], ["C", 0.1667, 0.6667, 0.2367], ["C", 0.3333, 0.0, 0.2367], ["C", 0.1667, 0.1667, 0.2367], ["C", 0.3333, 0.5, 0.2367], ["C", 0.5, 0.8333, 0.2367], ["C", 0.5, 0.3333, 0.2367], ["C", 0.6667, 0.6667, 0.2367], ["C", 0.8333, 0.0, 0.2367], ["C", 0.6667, 0.1667, 0.2367], ["C", 0.8333, 0.5, 0.2367], ["C", 0.0, 0.8333, 0.2367], ["C", 0.0, 0.3333, 0.2367], ["H", 0.1667, 0.6667, 0.2604], ["H", 0.3333, 0.0, 0.2604], ["H", 0.1667, 0.1667, 0.2604], ["H", 0.3333, 0.5, 0.2604], ["H", 0.5, 0.8333, 0.2604], ["H", 0.5, 0.3333, 0.2604], ["H", 0.6667, 0.6667, 0.2604], ["H", 0.8333, 0.0, 0.2604], ["H", 0.6667, 0.1667, 0.2604], ["H", 0.8333, 0.5, 0.2604], ["H", 0.0, 0.8333, 0.2604], ["H", 0.0, 0.3333, 0.2604], ["O", 0.9858, 0.0102, 0.9641], ["O", 0.9098, 0.8211, 0.8574], ["Ta", 0.2968, 0.0604, 0.8806], ["O", 0.178, 0.6521, 0.6863], ["O", 0.5406, 0.3697, 0.7492], ["O", 0.6972, 0.0456, 0.9158], ["O", 0.5076, 0.0282, 0.9641], ["O", 0.869, 0.61, 0.9038], ["Ta", 0.7444, 0.4744, 0.9307], ["O", 0.9001, 0.5495, 0.6822], ["O", 0.3224, 0.5012, 0.6847], ["O", 0.2151, 0.7336, 0.8056], ["O", 0.9097, 0.6316, 0.7952], ["Ta", 0.1432, 0.4693, 0.6684], ["O", 0.3019, 0.6571, 0.8558], ["O", 0.6041, 0.4202, 0.6936], ["O", 0.4766, 0.9606, 0.6417], ["O", 0.3145, 0.4799, 0.9076], ["O", 0.4832, 0.4848, 0.965], ["O", 0.4085, 0.0497, 0.912], ["O", 0.2528, 0.1286, 0.7716], ["O", 0.1003, 0.1146, 0.6964], ["O", 0.6754, 0.3165, 0.9648], ["Ta", 0.942, 0.1441, 0.7107], ["Al", 0.9607, 0.2364, 0.7837], ["O", 0.2412, 0.8987, 0.6949], ["O", 0.6662, 0.5589, 0.8294], ["O", 0.7024, 0.1823, 0.8562], ["O", 0.8358, 0.8518, 0.913], ["O", 0.3574, 0.1671, 0.7001], ["Ta", 0.201, 0.538, 0.8865], ["O", 0.1631, 0.0676, 0.8385], ["O", 0.1606, 0.338, 0.6411], ["Al", 0.9377, 0.7912, 0.8936], ["O", 0.7818, 0.1547, 0.7958], ["O", 0.1998, 0.8447, 0.9625], ["O", 0.1227, 0.9146, 0.8967], ["O", 0.797, 0.1417, 0.6433], ["O", 0.709, 0.6775, 0.6844], ["Al", 0.3178, 0.8153, 0.6655], ["O", 0.1861, 0.8486, 0.6422], ["O", 0.3383, 0.165, 0.9638], ["O", 0.9743, 0.1623, 0.7504], ["O", 0.1091, 0.6797, 0.7433], ["Ta", 0.845, 0.1963, 0.8875], ["Ta", 0.6281, 0.1121, 0.8189], ["O", 0.9937, 0.8448, 0.6871], ["Ta", 0.0623, 0.6136, 0.7819], ["O", 0.8178, 0.9664, 0.6866], ["O", 0.8493, 0.8692, 0.8044], ["O", 0.5592, 0.418, 0.9192], ["O", 0.0449, 0.1736, 0.808], ["O", 0.0079, 0.5283, 0.9637], ["Al", 0.7384, 0.5315, 0.6666], ["O", 0.833, 0.681, 0.6401], ["O", 0.5593, 0.2413, 0.8079], ["O", 0.0177, 0.4876, 0.6401], ["O", 0.0084, 0.9854, 0.6425], ["Al", 0.3464, 0.0167, 0.9477], ["O", 0.3568, 0.352, 0.8131], ["O", 0.341, 0.1625, 0.6448], ["O", 0.3364, 0.9493, 0.8541], ["O", 0.1964, 0.3295, 0.9622], ["O", 0.8576, 0.6452, 0.7298], ["Ta", 0.9509, 0.984, 0.8361], ["O", 0.6718, 0.8281, 0.6431], ["Al", 0.3411, 0.8115, 0.8339], ["O", 0.3263, 0.6662, 0.642], ["O", 0.8645, 0.0687, 0.8595], ["Al", 0.8451, 0.8405, 0.6645], ["Al", 0.1712, 0.6671, 0.9494], ["O", 0.7978, 0.6161, 0.9627], ["Ta", 0.6514, 0.5622, 0.7312], ["O", 0.0252, 0.4234, 0.7838], ["Al", 0.6781, 0.163, 0.9434], ["Ta", 0.0298, 0.6988, 0.7051], ["Ta", 0.6585, 0.0276, 0.6742], ["Al", 0.7741, 0.6795, 0.8004], ["O", 0.6834, 0.8557, 0.9639], ["O", 0.5168, 0.9133, 0.8197], ["O", 0.8146, 0.1532, 0.9652], ["Ta", 0.1821, 0.0216, 0.6752], ["O", 0.6667, 0.6353, 0.7691], ["O", 0.7542, 0.1219, 0.7107], ["O", 0.4909, 0.8274, 0.6849], ["O", 0.022, 0.3362, 0.6964], ["O", 0.1731, 0.656, 0.9114], ["Al", 0.2111, 0.1794, 0.8051], ["Ta", 0.3483, 0.3572, 0.9342], ["O", 0.5095, 0.528, 0.643], ["O", 0.0149, 0.3847, 0.8767], ["Ta", 0.4012, 0.1755, 0.7435], ["O", 0.4497, 0.2588, 0.8638], ["O", 0.483, 0.0762, 0.7537], ["Ta", 0.5093, 0.6534, 0.6773], ["O", 0.6547, 0.3629, 0.6431], ["O", 0.3188, 0.6647, 0.9645], ["O", 0.5771, 0.1412, 0.6809], ["Al", 0.5099, 0.2559, 0.6734], ["O", 0.5228, 0.628, 0.7192], ["Ta", 0.5195, 0.3675, 0.8299], ["O", 0.2708, 0.2035, 0.9084], ["O", 0.7691, 0.3085, 0.9156], ["O", 0.9651, 0.163, 0.9136], ["Ta", 0.8367, 0.9883, 0.9369]]}, "definitions": "The barrier for holes is the channel's valence edge less the insulator's, and that for electrons is the insulator's conduction edge less the channel's. By our own rule, the glass's valence edge passes over one filled level for every 20 anions, which in oxides usually puts it 0.2 to 0.7 eV under the highest, and with nitrogen can put it further. Its conduction edge passes over up to as many empty levels that are spread over fewer than ten atoms.", "notes_on_the_results": {"known_limit": "Against 12 measured cases on GaN and SiC, ten of this method's conduction edges were within about 0.8 eV, as often high as low. MgO's was about 3 eV too low, and that of an oxide of Al and Ti 1.5 eV too high. So a change in the barrier for electrons between insulators was no better than predicting none. "}, "run_times": ["r²SCAN and HSE06 on the channel's crystal (8 atoms): 8 s on 16 vCPUs (Intel Xeon).", "melt, quench and vibrations of the glass with PET-MAD, 6 runs (105 atoms): 1,544 to 1,998 s each on 4 vCPUs (AMD EPYC, Intel Xeon).", "r²SCAN relaxation of the glass in the DFT code, 6 runs (105 atoms): 143 to 488 s each on 16 vCPUs (AMD EPYC).", "levels of the glass in the DFT code, once with HSE06 and twice with dielectric-dependent PBE0, 6 runs (105 atoms): 181 to 343 s each on 16 vCPUs (AMD EPYC).", "melt and quench of the insulator on the channel with PET-MAD, 10 runs (273 atoms): 668 to 1,260 s each on 16 vCPUs (AMD EPYC, Intel Xeon).", "r²SCAN relaxation of the stack in the DFT code, 10 runs (369 atoms): 158 to 408 s each on 16 vCPUs (AMD EPYC, Intel Xeon)."]}